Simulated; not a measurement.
{"formula": "UO", "space_group": "Fm-3m", "property": "relaxed structure and ground state", "method": {"name": "LDA", "program": "dft", "in_general": "The crystal is relaxed with density functional theory in a plane-wave PAW code, using LDA, the local density approximation, with spin. DFT starts from a learned potential's guess (PET-MAD or PET-OMat) where that lies near the starting structure, and from the starting structure too where the guess goes far. A few collinear magnetic orders are tried wherever a moment survives, and the relaxation keeps the starting symmetry unless such an order lowers it. All this is at 0 K, for perfectly ordered crystals, without zero-point energy, spin–orbit coupling, a Hubbard U or long-range dispersion forces.", "caveats": ["The moments on uranium are the spins alone, without the orbital moment, which opposes the spin and is usually as large or larger. The real moments on uranium, and their order, may be quite different, and in many such metals they vanish.", "Spin–orbit coupling, which is left out, splits the 5f bands of uranium, and DFT can miss strong correlation in them, so the real states at the Fermi level may be quite different.", "The ground state's runs didn't search the filling of the open d or f shell, so a state of lower energy, perhaps with a gap, may have been missed.", "Its PAW files were made for PBE, and in tests two programs' LDA formation energies typically differed by 0.01 eV per atom, and by 0.02 in oxides.", "Rock-salt UO is known only with some C or N in place of O. This is the ideal pure compound."]}, "notes": ["The moments on uranium are the spins alone, without the orbital moment, which opposes the spin and is usually as large or larger. The real moments on uranium, and their order, may be quite different, and in many such metals they vanish.", "Uranium has no stable isotope, so this crystal is radioactive."], "structure": {"cell": {"a": 4.764}, "sites": [["U", "4a", 0, 0, 0], ["O", "4b", 0.5, 0.5, 0.5]], "relaxed_in": "LDA", "starting_structure": "a calculated one from the Materials Project", "before_relaxation": {"space_group": "Fm-3m", "cell": {"a": 4.863}, "sites": [["U", "4a", 0, 0, 0], ["O", "4b", 0.5, 0.5, 0.5]]}}, "values": {"volume_Å3_per_atom": 13.51, "density_g_per_cm3": 15.61, "formation_energy_eV_per_atom": -2.451, "band_gap_eV": 0.0, "magnetic_order": "ferromagnetic", "net_spin_moment_μB_per_formula_unit": 1.71, "largest_atomic_spin_moment_μB": 1.32}, "notes_on_the_results": {"notes": ["Relaxed UO: space group Fm-3m, 2 atoms in the primitive cell, 13.51 Å³ per atom, 15.61 g/cm³", "Neighbours: U has 6 O at 2.38 Å [UO₆ octahedron]. O has 6 U at 2.38 Å. The shortest U–U distance is 3.37 Å.", "Formation energy: −2.451 eV per atom, from α-U (space group Cmcm) and O₂ molecules.", "Magnetism: ferromagnetic, with a net moment of 1.71 μB per formula unit (μ₀M = 0.736 T). The pairs that O bridges at over 140° are U–O–U at 4.76 Å (180°). The moments within atomic spheres, whose radii are about 0.4 of each atom's shortest bond and so grow with it, are U 1.32 μB.", "This is the lowest state found from 15 collinear starts. On the structure relaxed from parallel spins, rougher runs with fewer k-points give the states these energies in meV per U, by the share of U–U pairs that are opposed: parallel, 0; 1/4 at 3.37 Å and half at 4.76 Å, +36; 1/3 at 3.37 Å and 1/3 at 4.76 Å, +45; half at 3.37 Å and all at 4.76 Å, +48. With each relaxed and with the full k-points, the best other state lies 14.7 meV per U higher. The list leaves out further states, from +75 up.", "Band gap (LDA): none, so it is a metal. The density of states at the Fermi level, averaged over about 0.1 eV, is 1.92 per eV per atom. Its spin polarisation is 69%, in favour of the majority spin. Spin–orbit coupling, which is left out, splits the 5f bands of uranium, and DFT can miss strong correlation in them, so the real states at the Fermi level may be quite different."]}, "run_times": {"this_calculation": ["The learned potential PET-OMat, first guess at the structure, which DFT may not use (2 atoms): 12 s on 4 vCPUs (AMD EPYC).", "LDA single point, 21 runs: from 1 s (2 atoms, 9×9×9 k-mesh, light settings) to 31 s (8 atoms, 1,024 k-points, spin-polarised) on 4 vCPUs, summing to 1.7 min.", "LDA relaxation, 4 runs (spin-polarised): from 11 s (4 atoms, 864 k-points, 2 steps) to 56 s (4 atoms, 864 k-points, 8 steps) on 4 vCPUs, summing to 95 s.", "LDA relaxation, 3 runs (spin-polarised): from 24 s (8 atoms, 1,024 k-points, 5 steps) to 47 s (4 atoms, 4,000 k-points, 4 steps) on 16 vCPUs (Intel Xeon), summing to 1.9 min.", "LDA single point with band energies (2 atoms, 20×20×20 k-mesh, bands at 232 k-points, spin-polarised): 11 s on 4 vCPUs (Intel Xeon).", "Together these used 45 vCPU-minutes."]}}